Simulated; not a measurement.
{"formula": "Sr2Pt12Ge7", "space_group": "P-6", "property": "relaxed structure and formation energy", "method": {"name": "r²SCAN", "program": "our DFT code", "known_error": "On alloys and other crystals with few anions or none in our tests, it missed measured formation enthalpies by 0.05 eV per atom and volumes by 1.5% on average. Its competing phases and elements may have used any of our builds. Put on one zero, their energies agreed within 0.13 meV per atom in nine of ten, but about one magnetic run in fifty ended in another state."}, "notes": ["A learned potential took the relaxation's first steps, and DFT finished it. No distortion of lower symmetry was looked for, except any that an order of spins or orbitals brings, so the crystal may be unstable against one.", "The values with spin–orbit coupling rest on a further run, with no atom moved. All the others leave it out. In our tests on six compounds, our DFT code and VASP differed by 0.01 eV per atom on average in the coupling's effect on the formation energy.", "The hull is built from a list of measured and predicted phases of these elements, in the same method. Most of those were relaxed by a learned potential and then loosely by DFT, which in a few left the potential's cell as it was.", "In our tests the cohesive energies of 22 transition metals missed by 0.4 eV per atom on average, and a compound carries its elements' errors in proportion.", "The states at the Fermi level are averaged over about 0.1 eV.", "A label such as Sr1 counts that element's sites, in the structure's order.", "The formation energy is relative to fcc Sr (ferromagnetic in r²SCAN, unlike the real metal; the moments lower that metal by about 8 meV per Sr atom), fcc Pt and diamond Ge."], "caution": "Some of these results are doubtful; see the notes after them.", "structure": {"cell": {"a": 10.205, "c": 4.002}, "sites": [["Sr", "1a", 0, 0, 0], ["Sr", "1d", "1/3", "2/3", 0.5], ["Pt", "3j", 0.1129, 0.3968, 0], ["Pt", "3j", 0.396, 0.2163, 0], ["Pt", "3k", 0.0479, 0.7781, 0.5], ["Pt", "3k", 0.5237, 0.0783, 0.5], ["Ge", "1e", "2/3", "1/3", 0], ["Ge", "3j", 0.0714, 0.6184, 0], ["Ge", "3k", 0.2634, 0.0435, 0.5]], "relaxed_in": "r²SCAN", "before_relaxation": {"source": "a calculated one from the Alexandria database", "space_group": "P-6", "cell": {"a": 10.298, "c": 4.023}, "sites": [["Sr", "1a", 0, 0, 0], ["Sr", "1d", "1/3", "2/3", 0.5], ["Pt", "3j", 0.1156, 0.3965, 0], ["Pt", "3j", 0.3947, 0.2132, 0], ["Pt", "3k", 0.0449, 0.7739, 0.5], ["Pt", "3k", 0.5266, 0.0865, 0.5], ["Ge", "1e", "2/3", "1/3", 0], ["Ge", "3j", 0.0691, 0.6145, 0], ["Ge", "3k", 0.2612, 0.0399, 0.5]]}}, "values": {"formation_energy_eV_per_atom": -0.615, "energy_above_hull_meV_per_atom": 23, "cohesive_energy_eV_per_atom": 5.32, "band_gap_eV": 0.0, "states_at_fermi_level_per_eV_per_atom": 0.37, "unenhanced_sommerfeld_coefficient_mJ_per_K2_per_mol_of_atoms": 0.87, "density_g_per_cm3": 13.92, "volume_Å3_per_atom": 17.19, "magnetic_order": "none", "formation_energy_with_spin_orbit_eV_per_atom": -0.575, "band_gap_with_spin_orbit_eV": 0.0, "states_at_fermi_level_with_spin_orbit_per_eV_per_atom": 0.37, "dimensions_of_bonding": 3, "is_polar": false, "nearest_neighbours_Å": {"Pt–Ge": 2.4, "Sr–Ge": 3.17}, "neighbours": {"Sr1": "6 Ge at 3.20 Å and 12 Pt (6 at 3.24, 3 at 3.50 and 3 at 3.61 Å)", "Sr2": "6 Ge at 3.17 Å and 12 Pt (6 at 3.23, 3 at 3.62 and 3 at 3.64 Å)", "Pt1": "4 Ge (1 at 2.50, 1 at 2.51 and 2 at 2.63 Å), 5 Pt (2 at 2.89, 1 at 2.96 and 2 at 3.00 Å) and 3 Sr (2 at 3.23 and 1 at 3.61 Å)", "Pt2": "4 Ge (1 at 2.40, 1 at 2.49 and 2 at 2.56 Å), 7 Pt at 2.90 to 3.08 Å and 1 Sr at 3.50 Å", "Pt3": "4 Ge (1 at 2.49, 1 at 2.55 and 2 at 2.67 Å), 5 Pt (2 at 2.89, 2 at 2.90 and 1 at 2.97 Å) and 3 Sr (2 at 3.24 and 1 at 3.62 Å)", "Pt4": "5 Ge (1 at 2.50, 2 at 2.60 and 2 at 3.02 Å), 7 Pt at 2.97 to 3.08 Å and 1 Sr at 3.64 Å", "Ge1": "9 Pt (3 at 2.40 and 6 at 3.02 Å)", "Ge2 and Ge3": "7 Pt at 2.49 to 2.67 Å and 2 Sr at 3.17 to 3.20 Å"}, "shortest_distances_of_other_pairs_Å": {"Ge–Ge": 3.68}, "lowest_mixture_of_other_formulas": [{"formula": "SrPt5Ge3", "space_group": "Pnma", "share_of_atoms": 0.857, "formation_energy_eV_per_atom": -0.673, "structure_is_by_analogy": true}, {"formula": "Pt2Ge", "space_group": "I4/mmm", "share_of_atoms": 0.143, "formation_energy_eV_per_atom": -0.428, "structure_is_by_analogy": true}], "energy_above_that_mixture_meV_per_atom": 23}, "notes_on_the_results": {"notes": ["Another structure of this formula, one built by analogy with a form of Sr₂Pd₁₂Ge₇, in space group P-3, lies 15 meV per atom below the crystal. That structure has a formation energy of −0.630 eV per atom and 17.2 Å³ per atom, and is listed with 21 atoms in its primitive cell. On its own mesh of k-points, that structure's gap is zero in r²SCAN.", "The relaxed crystal is itself among the listed phases, one from Alexandria.", "No lower state came from starting with parallel spins."]}, "run_times": {"relaxation_and_ground_state": ["The learned potential PET-MAD, first guess at the structure, which DFT may not use (21 atoms): 15 s on 4 vCPUs (AMD EPYC).", "Our DFT code, r²SCAN single point, 2 runs (21 atoms): 45 s (144 k-points, light settings) and 62 s (54 k-points, spin-polarised) on 4 vCPUs (Intel Xeon).", "Our DFT code, r²SCAN single point, 3 runs (21 atoms): from 26 s (144 k-points, spin-polarised, light settings) to 53 s (300 k-points) on 16 vCPUs (Intel Xeon), summing to 1.9 min.", "Our DFT code, r²SCAN relaxation (21 atoms, 144 k-points, 5 steps): 13 s on 16 vCPUs (AMD EPYC).", "Our DFT code, r²SCAN single point with band energies (21 atoms, 160 k-points, bands at 109 k-points): 55 s on 16 vCPUs (Intel Xeon).", "Our DFT code, r²SCAN single point with density of states (21 atoms, 63 k-points, 504-point k-mesh for the density of states): 47 s on 16 vCPUs (Intel Xeon).", "Our DFT code, r²SCAN+SOC single point with density of states (21 atoms, 63 k-points, 504-point k-mesh for the density of states): 2.9 min on 16 vCPUs (Intel Xeon).", "Together these used 1.9 vCPU-hours."]}}